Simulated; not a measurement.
{"material": "amorphous SiO₂/largely crystalline HfO₂ with an oxide layer of 50% Al and 50% Sn", "family": "dipole layers between amorphous silica and largely crystalline hafnia", "design": {"dopant": "Al", "codopant": "Sn", "share": 50}, "added_cations_1e14_per_cm2": {"Al": 3.63, "Sn": 3.63}, "method": "Learned potentials made this structure. NEP89 quenched the two films, and PET-MAD relaxed them, and then, with every mass set to 25 u, melted the middle of the stack at 5000 K, held it at 3200 K for 4.5 ps, cooled it to 1400 K in 9 ps and then to 100 K, and relaxed it. r²SCAN at 500 eV (PAW, Γ point, dipole correction) then relaxed it for up to 12 steps, towards 0.12 eV/Å. Atoms tagged 0 stayed where the potentials put them, and those tagged 2 moved as one body. The undoped stacks' and crystalline oxides' values were calculated beforehand in the DFT code, with the same PAW files. A threshold shift is the vacuum step of a blank, which is the same stack with a layer of HfO₂, less this stack's.", "check_against_measurements": "This method missed its check: for six elements, differences between mean shifts were 0.32 V off, where 0.25 was allowed and predicting no change gives 0.44. That supports a large change's direction, and not its size. The other quantities are unchecked. Measured with Al alone, in other stacks: +40 mV for each 10¹⁴/cm² (Suarez-Segovia et al., IEEE Electron Device Letters), and +0.12 V for 0.56 nm of its oxide (Zheng et al., IEEE Transactions on Electron Devices, 2022). No measured shift was compared for Sn.", "limits": "There is no silicon channel, gate metal or fixed charge, and the layer was put at the interface by hand. The potentials have no explicit long-range electrostatics. PET-MAD's energies favour large dipoles more than r²SCAN's do, so it probably exaggerates differences between layers. The slab's free faces can set its gap. The melt's height is fixed by an assumed volume for each oxide, which the added thickness mostly repeats.", "note": "This is one small glass. Its step scatters from glass to glass by 0.6 to 1.2 V, depending on the layer, so only the mean of many is a prediction. A state's shares are as the DFT code divides it among the atoms, and another division would give other shares.", "zero_of_the_shifts": "The blank only adds HfO₂ to HfO₂, which should shift nothing, yet its vacuum step lies 0.26 ± 0.05 V from that of the stack with no layer, for an unknown cause. So the zero of these shifts is unsure by about that much, and those from the blank were mostly more negative than the measured ones.", "threshold_shift_of_all_cells_V": {"mean": 0.034, "standard_error": 0.079, "cells": 118, "mean_from_the_stack_with_no_layer": 0.298}, "r2SCAN": {"vacuum_step_hafnia_less_silica_eV": -1.471, "slab_gap_eV": 0.93, "highest_filled_state_shares": {"O": 0.93, "Si": 0.07, "Hf": 0.0, "Al": 0.0, "Sn": 0.0}, "lowest_empty_state_shares": {"O": 0.56, "Si": 0.02, "Hf": 0.09, "Al": 0.01, "Sn": 0.32}, "threshold_shift_V": -0.351, "largest_force_left_eV_per_angstrom": 0.056, "dopants": {"Al": {"effective_coordination_number": 4.15, "oxygen_bond_angstrom": 1.805, "share_of_its_oxygens_on_Si": 0.0, "share_of_its_oxygens_on_Hf": 0.87}, "Sn": {"effective_coordination_number": 4.65, "oxygen_bond_angstrom": 1.995, "share_of_its_oxygens_on_Si": 0.33, "share_of_its_oxygens_on_Hf": 0.78}}, "Si_O_Si_bridges": 44, "oxygens_on_one_Si": 8, "O_O_bonds": 0}, "structure_from_the_learned_potentials": {"cell_angstrom": [10.5, 10.5, 29.0], "elements": "O O Si O O O O O O Si Si Si Si O O Si O Si O O O Si Si O O Si O O Si O O O O Si O Si Si O O Si O O O O O O O O Si O O O Si O O O O Si Si Si Si O Si Si O O O O O Si O O Hf O O Hf O Hf Hf O O O Hf Hf O O Hf O Hf O Hf O O O Hf O Hf O O O O O Hf O O O O O O O O O O O O O O O O Hf O O Hf Hf O O O Hf O O Hf Hf O O O Hf O O Hf Hf O Hf Hf Hf O Al O O O O Sn O Sn O O Al O Sn O Al Al O O Sn O O", "tags": "1100100101001000111011101110101010011110011010010110010101100001001110102121212121212111222222121111122122221112111121111112112222112222122121221111111111111111111111", "positions_angstrom": [[4.269, 9.383, 16.917], [4.244, 8.513, 9.936], [0.344, 5.976, 6.265], [9.718, 9.804, 5.454], [3.56, 3.728, 10.485], [4.152, 6.838, 7.952], [7.251, 0.693, 5.338], [8.973, 4.548, 11.428], [0.529, 8.757, 7.572], [6.903, 10.306, 11.434], [0.458, 9.596, 8.944], [3.5, 6.407, 6.525], [5.582, 6.0, 11.637], [6.832, 5.11, 6.815], [0.654, 3.058, 7.997], [5.507, 4.121, 6.683], [6.861, 10.417, 9.834], [9.438, 8.658, 11.303], [7.968, 5.608, 9.219], [6.113, 8.684, 7.958], [1.902, 1.918, 10.221], [4.988, 3.942, 9.779], [8.407, 5.885, 10.75], [4.323, 5.068, 6.068], [0.047, 8.892, 12.468], [2.727, 8.214, 10.631], [1.044, 4.037, 11.446], [5.189, 3.599, 8.192], [0.618, 2.053, 9.257], [5.562, 2.706, 5.812], [7.158, 6.33, 11.666], [8.28, 10.356, 7.541], [7.178, 1.266, 12.195], [6.818, 10.139, 8.224], [4.544, 0.043, 5.422], [3.507, 2.336, 14.024], [2.33, 3.073, 11.255], [5.508, 9.885, 12.13], [9.659, 9.426, 9.905], [5.759, 1.071, 5.975], [3.595, 9.379, 7.572], [4.927, 7.264, 12.348], [5.978, 2.976, 10.706], [9.48, 6.137, 7.195], [2.563, 2.408, 12.733], [8.721, 3.647, 7.545], [3.735, 7.748, 5.563], [1.701, 9.184, 9.852], [0.486, 8.895, 5.938], [9.85, 2.423, 10.201], [9.442, 7.094, 10.93], [1.92, 6.02, 6.743], [4.563, 8.34, 8.376], [7.207, 3.404, 13.351], [1.916, 9.595, 5.493], [5.294, 5.502, 10.129], [0.292, 7.362, 5.369], [4.454, 8.769, 12.647], [6.199, 2.633, 12.268], [8.717, 0.44, 6.07], [3.476, 9.358, 5.944], [0.119, 4.393, 5.786], [10.071, 3.192, 6.78], [10.058, 3.382, 11.497], [9.642, 1.796, 6.068], [0.574, 0.648, 8.568], [2.984, 9.005, 12.09], [3.536, 1.087, 15.105], [5.264, 4.725, 12.618], [8.234, 5.179, 7.682], [8.044, 9.264, 11.905], [5.866, 0.78, 7.571], [6.694, 5.956, 22.136], [6.64, 10.48, 17.762], [4.946, 7.07, 21.844], [8.635, 4.765, 19.477], [6.693, 4.583, 23.608], [2.721, 2.235, 17.236], [1.447, 3.293, 23.236], [9.044, 2.851, 19.674], [3.196, 4.584, 23.606], [3.594, 8.573, 19.309], [8.446, 8.543, 23.231], [4.869, 10.264, 19.075], [1.448, 9.798, 21.649], [0.987, 8.267, 18.001], [6.661, 2.233, 17.304], [10.36, 0.295, 19.788], [3.194, 5.956, 22.133], [3.195, 9.833, 23.607], [10.196, 0.71, 22.131], [10.195, 4.586, 23.608], [3.196, 2.143, 23.662], [6.696, 7.393, 23.66], [1.707, 9.71, 19.51], [1.447, 4.547, 21.652], [8.58, 2.074, 14.182], [1.73, 2.628, 19.085], [0.817, 2.372, 16.562], [3.202, 0.494, 20.033], [9.495, 8.309, 15.794], [8.444, 4.548, 21.653], [8.446, 3.292, 23.235], [6.601, 8.914, 15.627], [10.196, 2.144, 23.66], [3.195, 7.392, 23.658], [4.946, 1.821, 21.845], [10.196, 7.396, 23.659], [6.58, 0.749, 20.037], [4.335, 5.838, 14.902], [8.859, 9.037, 18.075], [8.444, 9.797, 21.647], [10.372, 5.711, 20.034], [4.703, 1.637, 17.827], [1.758, 9.293, 15.231], [3.21, 5.844, 19.937], [8.445, 7.072, 21.844], [0.738, 5.319, 15.574], [10.359, 4.197, 18.056], [5.071, 7.486, 15.894], [6.729, 5.904, 20.017], [8.69, 1.316, 17.364], [8.16, 9.978, 16.369], [6.695, 0.707, 22.135], [9.287, 0.203, 14.719], [2.064, 0.145, 17.727], [10.195, 9.836, 23.601], [1.447, 8.543, 23.232], [4.945, 9.794, 21.65], [1.447, 1.824, 21.845], [7.84, 9.781, 19.588], [10.27, 1.954, 18.499], [4.946, 4.545, 21.65], [6.696, 2.143, 23.661], [6.696, 9.834, 23.606], [4.946, 8.54, 23.234], [2.732, 4.343, 17.61], [8.445, 1.824, 21.844], [3.195, 0.707, 22.136], [1.575, 4.636, 19.419], [1.445, 7.073, 21.843], [4.972, 6.94, 19.567], [10.194, 5.958, 22.136], [4.946, 3.292, 23.233], [5.764, 3.382, 15.982], [10.438, 3.935, 16.283], [6.853, 1.083, 15.416], [7.29, 4.117, 17.965], [5.638, 6.624, 17.667], [3.077, 7.244, 16.524], [5.941, 4.612, 14.492], [6.244, 8.633, 19.596], [0.087, 9.196, 14.365], [4.984, 2.244, 13.313], [3.089, 3.436, 15.157], [7.171, 5.742, 17.209], [9.89, 2.494, 12.833], [2.648, 5.362, 15.878], [4.473, 8.886, 14.285], [2.356, 8.916, 16.826], [9.849, 7.695, 17.454], [2.368, 6.704, 10.74], [8.962, 3.42, 15.496], [5.157, 10.443, 15.433], [8.723, 6.345, 17.808], [6.83, 6.089, 15.492]]}, "structure_after_r2SCAN": {"cell_angstrom": [10.5, 10.5, 29.0], "elements": "O O Si O O O O O O Si Si Si Si O O Si O Si O O O Si Si O O Si O O Si O O O O Si O Si Si O O Si O O O O O O O O Si O O O Si O O O O Si Si Si Si O Si Si O O O O O Si O O Hf O O Hf O Hf Hf O O O Hf Hf O O Hf O Hf O Hf O O O Hf O Hf O O O O O Hf O O O O O O O O O O O O O O O O Hf O O Hf Hf O O O Hf O O Hf Hf O O O Hf O O Hf Hf O Hf Hf Hf O Al O O O O Sn O Sn O O Al O Sn O Al Al O O Sn O O", "tags": "1100100101001000111011101110101010011110011010010110010101100001001110102121212121212111222222121111122122221112111121111112112222112222122121221111111111111111111111", "positions_angstrom": [[4.511, 9.527, 16.82], [4.243, 8.542, 9.927], [0.344, 5.976, 6.265], [9.718, 9.804, 5.454], [3.712, 3.673, 10.505], [4.152, 6.838, 7.952], [7.251, 0.693, 5.338], [9.133, 4.622, 11.395], [0.529, 8.757, 7.572], [6.977, 10.363, 11.406], [0.458, 9.596, 8.944], [3.5, 6.407, 6.525], [5.6, 6.085, 11.597], [6.832, 5.11, 6.815], [0.654, 3.058, 7.997], [5.507, 4.121, 6.683], [6.899, 10.446, 9.814], [9.453, 8.698, 11.269], [7.981, 5.606, 9.218], [6.113, 8.684, 7.958], [1.986, 1.921, 10.167], [5.088, 3.998, 9.767], [8.459, 5.907, 10.732], [4.323, 5.068, 6.068], [0.096, 8.958, 12.387], [2.747, 8.2, 10.678], [1.202, 4.06, 11.388], [5.189, 3.599, 8.192], [0.67, 2.052, 9.247], [5.562, 2.706, 5.812], [7.207, 6.281, 11.665], [8.28, 10.356, 7.541], [7.347, 1.32, 12.119], [6.818, 10.139, 8.224], [4.544, 0.043, 5.422], [3.693, 2.432, 13.931], [2.447, 3.05, 11.216], [5.547, 10.059, 12.075], [9.636, 9.477, 9.875], [5.759, 1.071, 5.975], [3.595, 9.379, 7.572], [5.099, 7.428, 12.309], [6.177, 3.102, 10.649], [9.48, 6.137, 7.195], [2.686, 2.38, 12.69], [8.721, 3.647, 7.545], [3.735, 7.748, 5.563], [1.665, 9.105, 9.866], [0.486, 8.895, 5.938], [9.937, 2.447, 10.219], [9.458, 7.146, 10.879], [1.92, 6.02, 6.743], [4.563, 8.34, 8.376], [7.365, 3.512, 13.232], [1.916, 9.595, 5.493], [5.318, 5.574, 10.089], [0.292, 7.362, 5.369], [4.534, 8.904, 12.59], [6.382, 2.677, 12.184], [8.717, 0.44, 6.07], [3.476, 9.358, 5.944], [0.119, 4.393, 5.786], [10.071, 3.192, 6.78], [10.205, 3.454, 11.462], [9.642, 1.796, 6.068], [0.574, 0.648, 8.568], [3.044, 9.106, 12.08], [3.759, 1.235, 15.069], [5.27, 4.832, 12.593], [8.234, 5.179, 7.682], [8.055, 9.269, 11.895], [5.866, 0.78, 7.571], [6.956, 6.172, 21.972], [6.88, 10.62, 17.626], [5.208, 7.286, 21.681], [8.88, 4.974, 19.322], [6.955, 4.799, 23.444], [2.966, 2.409, 17.077], [1.709, 3.509, 23.072], [9.298, 3.061, 19.517], [3.458, 4.8, 23.443], [3.834, 8.745, 19.187], [8.708, 8.759, 23.068], [5.11, 10.427, 18.943], [1.71, 10.014, 21.485], [1.227, 8.443, 17.872], [6.892, 2.409, 17.198], [10.618, 0.501, 19.636], [3.456, 6.172, 21.969], [3.457, 10.049, 23.444], [10.457, 0.926, 21.968], [10.457, 4.802, 23.445], [3.458, 2.359, 23.499], [6.958, 7.608, 23.497], [1.962, 9.894, 19.367], [1.709, 4.763, 21.488], [8.747, 2.222, 14.143], [1.968, 2.816, 18.932], [1.041, 2.539, 16.424], [3.45, 0.691, 19.874], [9.735, 8.458, 15.667], [8.706, 4.764, 21.489], [8.708, 3.508, 23.072], [6.827, 9.075, 15.477], [10.458, 2.36, 23.496], [3.456, 7.608, 23.494], [5.208, 2.037, 21.681], [10.458, 7.611, 23.496], [6.825, 0.962, 19.869], [4.573, 5.977, 14.844], [9.115, 9.206, 17.945], [8.706, 10.013, 21.484], [10.627, 5.931, 19.867], [4.943, 1.786, 17.683], [1.967, 9.497, 15.103], [3.466, 6.03, 19.776], [8.707, 7.288, 21.68], [0.957, 5.463, 15.386], [10.608, 4.397, 17.896], [5.291, 7.645, 15.76], [6.993, 6.099, 19.864], [8.902, 1.474, 17.244], [8.387, 10.108, 16.237], [6.957, 0.923, 21.971], [9.522, 0.365, 14.624], [2.325, 0.311, 17.58], [10.457, 10.052, 23.438], [1.708, 8.759, 23.068], [5.207, 10.01, 21.487], [1.709, 2.04, 21.681], [8.08, 9.989, 19.429], [10.506, 2.145, 18.345], [5.208, 4.761, 21.486], [6.958, 2.358, 23.497], [6.958, 10.05, 23.443], [5.208, 8.756, 23.07], [2.977, 4.528, 17.449], [8.707, 2.039, 21.68], [3.457, 0.923, 21.972], [1.824, 4.823, 19.257], [1.707, 7.288, 21.679], [5.231, 7.12, 19.418], [10.456, 6.174, 21.972], [5.208, 3.508, 23.07], [5.989, 3.523, 15.85], [10.661, 4.103, 16.132], [7.074, 1.235, 15.305], [7.52, 4.301, 17.823], [5.891, 6.804, 17.525], [3.282, 7.415, 16.366], [6.153, 4.761, 14.367], [6.502, 8.817, 19.473], [0.308, 9.357, 14.238], [5.153, 2.303, 13.202], [3.296, 3.577, 15.025], [7.41, 5.912, 17.046], [10.068, 2.59, 12.813], [2.853, 5.528, 15.714], [4.627, 9.05, 14.225], [2.588, 9.092, 16.687], [10.097, 7.866, 17.327], [2.505, 6.704, 10.943], [9.148, 3.601, 15.413], [5.38, 10.598, 15.344], [8.951, 6.528, 17.656], [7.065, 6.242, 15.334]]}, "run_times": ["melt and quench of 2 cells with the learned potential PET-MAD, 64 runs (166 atoms): 2,218 to 4,771 s each on 4 vCPUs (AMD EPYC, Intel Xeon).", "r²SCAN relaxation, 128 runs (166 atoms): 93 to 1,556 s each on 16 vCPUs (AMD EPYC, Intel Xeon).", "HSE06 single point, 4 runs (166 atoms): 420 to 564 s each on 16 vCPUs (AMD EPYC)."]}